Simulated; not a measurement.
{"formula": "TiFe2Zn", "space_group": "P4/mmm", "property": "orbital make-up of the electronic states", "method": {"name": "r²SCAN, with Löwdin's projections of the states", "program": "our DFT code", "known_error": "In our tests on 61 crystals, our DFT code and VASP agreed within 0.05 eV on a centre and 1 point on a share nine times in ten, but another choice of orbitals often changes a share by 10 to 60% of itself, and typically moves a centre by 0.1 eV, or by 0.3 for an early metal's d and 0.7 for a metal's p."}, "notes": ["Our DFT code projects the states on free atoms' orbitals, made orthogonal by Löwdin's method, and our own script averages over energy, so counts and shares are approximate.", "A shell's centre is the mean energy of the middle 80% of its filled states, over all its element's atoms, and its marks are the means around their 10% and 90% points. Its count includes its share of the bonds, so a formally empty shell has one too.", "In our tests against measurement (in arXiv:1505.05245 and arXiv:2007.11150), r²SCAN put the d states of Zn and Cd 1.6 to 3.2 eV too high.", "Energies are from the Fermi level, and states are counted down to −12 eV, or −17 for Ti 3d and Zn 3d. A shell may have gaps between its marks, so its centre is a mean and needn't be a level. Weight in a distant band can pull a mark far out, and the centre too.", "Densities of states are of both spins, and are converged to about 5%, except beside narrow peaks and in dips. Those at the Fermi level are averaged over about 0.1 eV, so beside a steep edge they take in its tail.", "The rest of the states lies in shells that aren't named, such as most elements' outer s, or in no orbital, as between the atoms. Most metals' empty p shells aren't projected on, so their neighbours' counts and shares take in part of that weight.", "The remaining notes are on the crystal's structure and ground state.", "r²SCAN puts the magnetic metals Cr, Fe and Co too low in energy beside many of their compounds, so one that has been made can seem unstable, most of all where that element is among its competing phases.", "r²SCAN can give a metal moments that are too large, or that the real one lacks, and can choose the wrong order."], "structure": {"cell": {"a": 3.805, "c": 3.579}, "sites": [["Ti", "1a", 0, 0, 0], ["Fe", "2e", 0, 0.5, 0.5], ["Zn", "1c", 0.5, 0.5, 0]], "relaxed_in": "r²SCAN", "starting_structure": "a calculated one from the Alexandria database"}, "values": {"filled_shells": {"Ti 3d": {"electrons_per_atom": 3.1, "centre_eV": -2.2, "lower_mark_eV": -4.7, "upper_mark_eV": -0.5}, "Fe 3d": {"electrons_per_atom": 6.9, "centre_eV": -2.48, "lower_mark_eV": -4.0, "upper_mark_eV": -0.8}, "Zn 3d": {"electrons_per_atom": 9.9, "centre_eV": -7.58, "lower_mark_eV": -7.7, "upper_mark_eV": -7.3}}, "states_at_the_fermi_level_per_eV_per_atom": 0.57, "mean_states_per_eV_per_atom_in_ranges_from_the_fermi_level": {"−1.5 to 0 eV": 0.75, "−0.3 to 0 eV": 0.55, "0 to 0.3 eV": 0.64, "0 to 1.5 eV": 0.9}, "shares_at_the_fermi_level_percent": {"Fe 3d": 49, "Ti 3d": 26, "Zn 3d": 1, "the rest": 24}, "states_at_the_fermi_level_per_eV_per_atom_of_its_element": {"Ti 3d": 0.59, "Fe 3d": 0.56, "Zn 3d": 0.02}}, "ground_state": {"method": "r²SCAN", "program": "our DFT code", "energy_above_hull_meV_per_atom": 135, "magnetic_order": "ferrimagnetic"}, "notes_on_the_results": {"notes": ["Within 1.5 eV of the Fermi level the density of states, per eV and atom and averaged over about 0.1 eV, is highest (1.30) at +1.45 eV. Within 1.5 eV of the Fermi level it is lowest (0.53) at −0.10 eV."]}, "run_times": {"this_property": ["Our DFT code, r²SCAN single point with density of states (4 atoms, 810 k-points, 5,202-point k-mesh for the density of states, spin-polarised): 81 s on 4 vCPUs (Intel Xeon)."]}}